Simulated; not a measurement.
{"formula": "C6H13O3PSe", "space_group": "Cc", "property": "relaxed structure and formation energy", "method": {"name": "r²SCAN+rVV10", "program": "dft", "known_error": "On molecular and organic crystals with hydrogen in our tests, none with a Hubbard U, it put 14 formation energies 0.1 eV per atom below their measured enthalpies, and made volumes 5% too small, on average. Its competing phases and elements may have used any of our builds. Put on one zero, their energies agreed within 0.13 meV per atom in nine of ten, but about one magnetic run in fifty ended in another state."}, "notes": ["The hull is built from a list of measured and predicted phases of these elements, in the same method. Most of those were relaxed by a learned potential and then loosely by DFT, which in a few left the potential's cell as it was.", "The formation energy leaves out zero-point energy, which matters with so much hydrogen.", "The cohesive energy is relative to free atoms, and not to free molecules.", "An organic compound can lie far above the hull and still keep, since its bonds change only over high barriers.", "The groups are judged by their atoms' distances, and leave out bonds to metals.", "A label such as C1 counts that element's sites, in the structure's order.", "Our list of phases has no other structure of this formula, so none was compared.", "In a crystal of molecules, the gap in r²SCAN+rVV10 was typically 35 to 45% narrower than by G₀W₀ in our tests."], "values": {"formation_energy_eV_per_atom": -0.446, "energy_above_hull_meV_per_atom": 116, "cohesive_energy_eV_per_atom": 4.26, "band_gap_eV": 4.52, "gap_is_direct": true, "least_direct_gap_eV": 4.52, "density_g_per_cm3": 1.72, "volume_Å3_per_atom": 9.78, "magnetic_order": "none", "covalent_groups_of_non_metals_per_formula_unit": {"C6H13O3PSe": 1}, "dimensions_of_bonding": 0, "is_polar": true, "nearest_neighbours_Å": {"C–H": 1.09, "C–O": 1.46, "P–O": 1.47, "C–C": 1.53, "C–Se": 1.97}, "neighbours": {"C1": "4 C at 1.53 Å", "C2": "3 H at 1.09 Å and 1 Se at 1.97 Å", "C3 and C4": "2 H at 1.09 to 1.10 Å (109 to 110° apart), 1 O at 1.46 to 1.47 Å and 1 C at 1.53 Å (O–C–C 111 to 112°)", "C5 and C6": "3 H at 1.09 Å and 1 C at 1.53 Å", "H1, H2, H3, H4, H5, H6, H7, H8, H9, H10, H11, H12 and H13": "1 C at 1.09 to 1.10 Å", "P": "3 O (1 at 1.47 and 2 at 1.58 Å) and 1 Se at 2.23 Å", "O1 and O2": "1 C at 1.46 to 1.47 Å and 1 P at 1.58 Å (C–O–P 118°)", "O3": "1 P at 1.47 Å", "Se": "1 C at 1.97 Å and 1 P at 2.23 Å (C–Se–P 92°)"}, "lowest_mixture_of_other_formulas": [{"formula": "CH4", "space_group": "I-43m", "share_of_atoms": 0.417, "formation_energy_eV_per_atom": -0.258, "structure_is_from": "the Materials Project"}, {"formula": "CH5PO3", "space_group": "P2_1/c", "share_of_atoms": 0.417, "formation_energy_eV_per_atom": -1.091, "structure_is_from": "the Materials Project"}, {"formula": "C", "share_of_atoms": 0.125}, {"formula": "Se", "share_of_atoms": 0.042}], "energy_above_that_mixture_meV_per_atom": 116}, "measured": ["Measured at 150 K: a = 9.225 Å, b = 9.484 Å, c = 11.416 Å and β = 101.08° (Cholewinski et al., Acta Crystallographica E, 2010; COD 2225509). The relaxed volume is 4.2% smaller. In the measured cell, the relaxed fractional coordinates put every atom but H within 0.07 Å of its measured place, and every H within 0.22 Å. A measured place of H is often rough, above all where it was found with X-rays, which hardly see H and put it too near the atom that it is bonded to.", "Measured: volume 10.21 Å³/atom (150 K, diffraction)."], "structure": {"cell": {"a": 9.184, "b": 9.3, "c": 11.185, "beta": 100.69}, "sites": [["C", "4a", 0, 0.0193, 0], ["C", "4a", 0.0265, 0.4646, 0.275], ["C", "4a", 0.0897, 0.0627, 0.607], ["C", "4a", 0.1027, 0.1189, 0.9459], ["C", "4a", 0.3751, 0.3963, 0.5413], ["C", "4a", 0.437, 0.4111, 0.9007], ["H", "4a", 0.0252, 0.1522, 0.3729], ["H", "4a", 0.0183, 0.127, 0.6536], ["H", "4a", 0.0528, 0.4449, 0.8367], ["H", "4a", 0.039, 0.1865, 0.8755], ["H", "4a", 0.1245, 0.3994, 0.2729], ["H", "4a", 0.1728, 0.1322, 0.5777], ["H", "4a", 0.1845, 0.0571, 0.9078], ["H", "4a", 0.3009, 0.4704, 0.5765], ["H", "4a", 0.3119, 0.3368, 0.4648], ["H", "4a", 0.3594, 0.3387, 0.9334], ["H", "4a", 0.3777, 0.468, 0.821], ["H", "4a", 0.4182, 0.3195, 0.613], ["H", "4a", 0.4382, 0.1005, 0.7996], ["P", "4a", 0.2716, 0.1537, 0.1587], ["O", "4a", 0.1662, 0.0358, 0.1995], ["O", "4a", 0.1822, 0.2189, 0.0364], ["O", "4a", 0.3138, 0.2632, 0.2536], ["Se", "4a", 0.4627, 0.0364, 0.1079]], "relaxed_in": "r²SCAN+rVV10", "before_relaxation": {"source": "a measured one from the Crystallography Open Database", "space_group": "Cc", "cell": {"a": 9.225, "b": 9.484, "c": 11.416, "beta": 101.08}, "sites": [["C", "4a", 0, 0.022, 0], ["C", "4a", 0.0213, 0.4641, 0.2759], ["C", "4a", 0.0873, 0.0581, 0.6061], ["C", "4a", 0.1029, 0.1164, 0.9473], ["C", "4a", 0.3755, 0.3934, 0.5386], ["C", "4a", 0.4356, 0.4141, 0.9035], ["H", "4a", 0.0158, 0.1423, 0.3824], ["H", "4a", 0.0194, 0.1185, 0.6414], ["H", "4a", 0.038, 0.4573, 0.8325], ["H", "4a", 0.0448, 0.1715, 0.8808], ["H", "4a", 0.1128, 0.4099, 0.2812], ["H", "4a", 0.1604, 0.1201, 0.5786], ["H", "4a", 0.1739, 0.0574, 0.9143], ["H", "4a", 0.3034, 0.4584, 0.5617], ["H", "4a", 0.3268, 0.3345, 0.4721], ["H", "4a", 0.3664, 0.3521, 0.9339], ["H", "4a", 0.3836, 0.4639, 0.8325], ["H", "4a", 0.4168, 0.3332, 0.6066], ["H", "4a", 0.4437, 0.0973, 0.7951], ["P", "4a", 0.2698, 0.1528, 0.1582], ["O", "4a", 0.1636, 0.0387, 0.1968], ["O", "4a", 0.1845, 0.2138, 0.0362], ["O", "4a", 0.31, 0.2611, 0.249], ["Se", "4a", 0.4602, 0.0378, 0.1134]]}}, "notes_on_the_results": {"notes": ["DFT reaches this structure both by itself and after a learned potential has taken the relaxation's first steps. No distortion of lower symmetry was looked for, except any that an order of spins or orbitals brings, so the crystal may be unstable against one.", "The strongest bonds, judged by their lengths, form separate C₆H₁₃PO₃Se groups, and the shortest contact between those is H–O at 2.19 Å. Between atoms other than H it is C–O at 3.26 Å.", "The formation energy is relative to graphite, H₂ molecules, black P (measured enthalpies usually start from red P or else from white P, which lies higher), O₂ molecules and trigonal Se.", "The relaxed crystal is itself among the listed phases, and the Materials Project or the COD lists a sample in its space group.", "No moments survive from a start with parallel spins.", "The band gap is direct, at a point near k = (0.21, 0, −0.13). The valence bands are as high at a point near k = (0, 0.33, 0), to within 0.01 eV. Here k is in the reciprocal axes of the conventional cell."]}, "run_times": {"relaxation_and_ground_state": ["The learned potential PET-MAD, first guess at the structure, which DFT may not use (48 atoms): 33 s on 4 vCPUs (AMD EPYC).", "r²SCAN+rVV10 single point, 2 runs (48 atoms, 24 k-points, spin-polarised): 15 to 16 s each on 16 vCPUs (AMD EPYC).", "r²SCAN+rVV10 relaxation, 4 runs (48 atoms): from 11 s (16 k-points, 5 steps) to 38 s (24 k-points, 13 steps) on 16 vCPUs (AMD EPYC), summing to 97 s.", "r²SCAN+rVV10 single point with band energies, 4 runs (48 atoms, 24 k-points): from 8 s (bands at 10 k-points) to 22 s (bands at 52 k-points) on 16 vCPUs (AMD EPYC), summing to 55 s.", "Together these used 51 vCPU-minutes."]}}